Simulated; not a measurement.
{"formula": "CaS", "space_group": "Fm-3m", "property": "the optical frequencies, with the atoms that move in each", "method": {"name": "lattice dynamics at Γ, starting from the crystal as relaxed in PBE", "program": "our DFT code", "run_in": "PBE", "as_run": ["Our DFT code calculated the vibrations at Γ by perturbation theory in PBE, for the relaxed crystal."], "in_general": "The harmonic frequencies at the zone centre of the primitive cell are calculated in the ground state's own method and magnetic order, for a metal or an insulator. They leave out the longitudinal shift, anharmonicity and the rest of the zone, so they can't show that a crystal is stable. Against 15 or more crystals' measurements, r²SCAN's and HSE06's highest frequency was typically 2 or 3% off, more if soft. Our DFT code gives the force constants, or VASP the forces on displaced atoms, from which our own scripts take them. The scripts impose the crystal's symmetry and the acoustic sum rule, and find the modes."}, "notes": ["Our DFT code calculated the vibrations at Γ by perturbation theory in PBE, for the relaxed crystal."], "structure": {"cell": {"a": 5.712}, "sites": [["Ca", "4a", 0, 0, 0], ["S", "4b", 0.5, 0.5, 0.5]], "relaxed_in": "PBE", "starting_structure": "a measured one from the Crystallography Open Database"}, "values": {"lowest_optical_vibration_at_Γ_in_cm⁻¹": 215, "highest_vibration_at_Γ_without_the_longitudinal_shift_in_cm⁻¹": 215}, "notes_on_the_results": {"notes": ["Optical vibrations at Γ in cm⁻¹: 215 (×3). Its kinetic energy is 56% S and 44% Ca. In a polar crystal these are the transverse frequencies.", "Each element's frequency in cm⁻¹, if one of its atoms moved in every primitive cell, all in step, with the other atoms held, as a root mean square over sites and directions: Ca 143 and S 160. The root mean square of all the frequencies at Γ, with the three acoustic ones as zero, is 152 cm⁻¹."]}, "run_times": {"this_calculation": ["Our DFT code, PBE DFPT Γ-point phonons with their ground state (2 atoms, 6×6×6 k-mesh): 5 s on 4 vCPUs (Intel Xeon)."]}}